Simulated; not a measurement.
{"formula": "SrMnO3", "space_group": "C222_1", "property": "surface energy and band edges", "of": {"face": "(1 1 0)", "termination": "Sr, with O at 0.08 Å beneath it as cut"}, "method": {"name": "r²SCAN+U (U = 1.7 eV on Mn) on a slab, with HSE06 for the band edges that are marked so", "program": "dft", "known_error": "Magnets with a gap are untested, and on ten faces of other crystals ionisation energies were on average 0.8 eV too low in r²SCAN and 0.4 eV off in HSE06, and up to 1.7 and 1.1 too low. No slab in those tests had a U."}, "notes": ["The slab was started in the crystal's magnetic order, and no other was tried at the face.", "The band edges are the crystal's own, and leave out the face's states in the gap.", "The moments are sizes, for each element's outermost atoms, however deep those lie. Each is within a sphere whose radius is about 0.4 of its atom's shortest bond, so a change in that bond at the face changes the value by that alone.", "The cut parts a slightly buckled plane of atoms, and a face that ends in the whole plane can have very different values.", "The cut breaks 32.3 Sr–O (2.63 to 2.98 Å) and 4.0 Mn–O (1.89 Å) bonds per nm², for the two new faces together.", "With a U, the d or f electrons at a face may have several states, and no other was sought.", "The slab is bare and stoichiometric. A learned potential (PET-OMat) chose its cut and starting positions, from which r²SCAN+U relaxed it, with its middle held. A reconstruction may have been missed.", "The remaining notes are on the crystal's structure and ground state.", "In our tests on oxides, the gap in r²SCAN with a U missed measured ones by 0.5 eV on average, and was about as often too wide as too narrow.", "r²SCAN+U can choose the wrong magnetic order, or give one to a crystal that really has none."], "values": {"surface_energy_J_per_m2": 1.04, "ionisation_energy_eV": 5.0, "electron_affinity_eV": 2.61, "ionisation_energy_hse06_eV": 5.77, "electron_affinity_hse06_eV": 2.22, "gap_at_face_eV": 2.01, "filled_surface_states_above_valence_top_eV": 0.12, "empty_surface_states_below_conduction_bottom_eV": 0.26, "tensile_surface_stress_averaged_over_directions_N_per_m": 0.2, "outer_atoms_move_out_from_slab_middle_A": {"Sr": -0.26}, "moment_within_spheres_of_topmost_atoms_μB": {"Mn": 2.44}, "their_moment_within_spheres_in_the_crystal_μB": {"Mn": 2.51}}, "structure": {"cell": {"a": 5.452, "b": 9.434, "c": 9.085}, "sites": [["Sr", "4a", 0.0167, 0, 0], ["Sr", "4b", 0, 0.3359, 0.25], ["Mn", "8c", 0.0156, 0.3329, 0.887], ["O", "4a", 0.5344, 0, 0], ["O", "4b", 0, 0.8193, 0.25], ["O", "8c", 0.2153, 0.2498, 0.4867], ["O", "8c", 0.227, 0.4086, 0.7382]], "relaxed_in": "r²SCAN+U (U = 1.7 eV on Mn)", "starting_structure": "a calculated one from the Materials Project", "slab": {"atoms": 100, "thickness_A": 23.6, "surface_cell": {"a": 5.45, "b": 9.09, "gamma": 90.0}}}, "ground_state": {"method": "r²SCAN+U", "program": "dft", "energy_above_hull_meV_per_atom": 0, "magnetic_order": "antiferromagnetic"}, "run_times": {"this_property": ["The learned potential PET-OMat, first guess at the structure, which DFT may not use (20 atoms): 10 s on 4 vCPUs (Intel Xeon).", "The learned potential PET-OMat, screening and relaxations of candidate slabs, 4 runs: from 1.8 min (at most 96 atoms, 1 face) to 5.2 min (at most 200 atoms, 1 face) on 16 vCPUs, summing to 14 min.", "r²SCAN+U relaxation in a fixed cell, 8 runs (spin-polarised, cell with vacuum): from 71 s (60 atoms, 6 k-points, 6 steps) to 4.0 min (120 atoms, 6 k-points, 6 steps) on 16 vCPUs (AMD EPYC), summing to 18 min.", "r²SCAN+U single point, 17 runs (spin-polarised): from 11 s (20 atoms, 72 k-points) to 4.3 min (120 atoms, 12 k-points, cell with vacuum) on 16 vCPUs, summing to 23 min.", "r²SCAN+U single point (20 atoms, 48 k-points, spin-polarised): 33 s on 4 vCPUs (AMD EPYC).", "r²SCAN+U single point with band energies, 4 runs (spin-polarised, cell with vacuum): from 4.4 min (100 atoms, 12 k-points, bands at 18 k-points) to 8.6 min (120 atoms, 12 k-points, bands at 22 k-points) on 16 vCPUs (AMD EPYC), summing to 23 min.", "r²SCAN+U single point with band energies (20 atoms, 32 k-points, bands at 1 k-point, spin-polarised): 26 s on 4 vCPUs (AMD EPYC).", "HSE06 single point with band energies (20 atoms, 32 k-points, bands at 1 k-point, spin-polarised): 76 s on 16 vCPUs (AMD EPYC).", "HSE06 single point, 4 runs (spin-polarised, cell with vacuum): from 2.3 min (40 atoms, 9 k-points) to 7.0 min (80 atoms, 6 k-points) on 16 vCPUs (AMD EPYC), summing to 17 min.", "Together these used 26 vCPU-hours.", "These runs were for 4 cuts of its faces together."]}}